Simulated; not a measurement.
{"formula": "Cs3Hg2NiF9", "space_group": "P-3m1", "property": "magnetic ground state among collinear orders", "method": {"name": "r²SCAN+U (U = 2.4 eV on Ni)", "program": "dft", "known_error": "On oxides and halides with a U in our tests, it told rightly whether a magnet has a net moment or is an antiferromagnet in 158 of 184, missed measured ordered moments by 0.3 μB on average, and gave an order to 10 of 11 that really have none. Its competing phases and elements may have used any of our builds. Put on one zero, their energies agreed within 0.13 meV per atom in nine of ten, but about one magnetic run in fifty ended in another state."}, "notes": ["The moments are spins alone, and a site's is that within a sphere whose radius is about 0.4 of its atom's shortest bond.", "The values with spin–orbit coupling rest on a further run, with no atom moved and the spins started along c. All the others leave it out.", "In our tests on five chlorides and bromides, the gap in r²SCAN with a U was up to 1.5 eV too narrow. We have tested no fluoride, whose gap may be several eV too narrow.", "The nearest spins form triangles, whose three spins can't all be opposed. So a non-collinear order, which this search leaves out, may be lower."], "caution": "Some of these results are doubtful; see the notes after them.", "structure": {"cell": {"a": 6.265, "c": 7.7}, "sites": [["Cs", "1a", 0, 0, 0], ["Cs", "2d", "1/3", "2/3", 0.3317], ["Hg", "2d", "1/3", "2/3", 0.8154], ["Ni", "1b", 0, 0, 0.5], ["F", "3e", 0.5, 0, 0], ["F", "6i", 0.1539, 0.8461, 0.6512]], "relaxed_in": "r²SCAN+U (U = 2.4 eV on Ni)", "starting_structure": "a calculated one from the Alexandria database"}, "values": {"magnetic_order": "antiferromagnetic", "kind_of_order_is_decided_in_this_method": true, "net_moment_μB_per_formula_unit": 0.0, "site_moments_μB": {"Ni": [1.74, -1.74]}, "with_spin_orbit": {"sizes_of_spin_moments_μB": {"Ni": 1.74}}, "without_it_on_the_same_k_points": {"sizes_of_spin_moments_μB": {"Ni": 1.74}}, "list_of_orders": [{"order": "the ground state's order (spins opposed in 2/3 of the Ni–Ni pairs at 6.27 Å and all at 7.70 Å)", "energy_meV_per_magnetic_atom": -4.3}, {"order": "spins opposed in 2/3 of the Ni–Ni pairs at 6.27 Å and none at 7.70 Å", "energy_meV_per_magnetic_atom": -4.2}, {"order": "spins opposed in none of the Ni–Ni pairs at 6.27 Å and all at 7.70 Å", "energy_meV_per_magnetic_atom": -0.1}, {"order": "parallel spins", "energy_meV_per_magnetic_atom": 0}]}, "ground_state": {"method": "r²SCAN+U", "program": "dft", "energy_above_hull_meV_per_atom": 5}, "notes_on_the_results": {"notes": ["By their coarse meshes of k-points, the list's energies can be several meV off.", "Spins are opposed in 2/3 of the Ni–Ni pairs at 6.27 Å and in all at 7.70 Å. The spins form alternating (011) layers, 4.4 Å apart. With its spins parallel, the net moment is 2.00 μB per formula unit, which counts the spin outside the spheres too.", "This is the lowest state found from five collinear starts. The list's distances and energies, per Ni, are from rougher runs with fewer k-points, on the structure relaxed from parallel spins. With the full k-points, and relaxed only where that promised a gain, this state lies 4.3 meV per Ni below parallel spins. Relaxing this order promised next to no gain, so its structure is the one to which the parallel start relaxed. The list leaves out the state without moments, which lies at +2660."]}}